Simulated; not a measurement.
{"formula": "NiCu", "space_group": "Cm", "property": "plasma frequency and Fermi velocity", "method": {"name": "r²SCAN", "program": "The DFT code and BoltzTraP2 26.3.1", "known_error": "In our tests on 28 metals, its plasma frequencies missed the measured ones by 13% in the median and were mostly too high, most of all in the magnets Fe and FeSn, at 1.7 and 2.6 times the measured."}, "notes": ["BoltzTraP2 interpolated the bands from 3092 irreducible k-points. The sums over the Fermi surface are at 300 K, without spin–orbit coupling. The plasma frequency is Drude's, unscreened. All electrons are taken to have one mean free path λ, which isn't calculated. Correlations that make electrons heavier are left out.", "These are the figures of the magnetic order that is given, and can change much with that order.", "The remaining notes are on the crystal's structure and ground state.", "r²SCAN can give a metal moments that are too large, or that the real one lacks, and can choose the wrong order."], "caution": "The crystal's structure or ground state is in some doubt; see the notes after the results.", "structure": {"cell": {"a": 9.322, "b": 2.478, "c": 5.893, "beta": 105.48}, "sites": [["Ni", "2a", 0, 0, 0], ["Ni", "2a", 0.0546, 0, 0.6107], ["Ni", "2a", 0.3972, 0, 0.2777], ["Cu", "2a", 0.3348, 0, 0.6661], ["Cu", "2a", 0.6703, 0, 0.3323], ["Cu", "2a", 0.7232, 0, 0.9448]], "relaxed_in": "r²SCAN", "starting_structure": "a calculated one from the Alexandria database"}, "values": {"plasma_frequency_eV": 3.87, "rms_fermi_velocity_1e5_m_per_s": 2.8, "resistivity_times_mean_free_path_1e-16_ohm_m2": 10.5, "lowest_plasma_frequency_eV": 2.97, "highest_plasma_frequency_eV": 4.82, "resistivity_times_mean_free_path_along_best_axis_1e-16_ohm_m2": 6.93, "resistivity_times_mean_free_path_along_worst_axis_1e-16_ohm_m2": 16.8}, "ground_state": {"method": "r²SCAN", "program": "dft", "energy_above_hull_meV_per_atom": 65, "magnetic_order": "antiferromagnetic", "kind_of_order_is_decided_in_this_method": false}, "notes_on_the_results": {"notes": ["The plasma frequency is 4.82 eV along b, 3.59 at 11° from the normal to the bc plane and 2.97 at 11° from c, with a root mean square of 3.87. On their own k-mesh, these sums have 0.80 states per eV and atom at the Fermi level.", "The resistivity times λ is 6.93 × 10⁻¹⁶ Ω m² along b, 12.1 at 17° from the normal to the bc plane and 16.8 at 17° from c, with a harmonic mean of 10.5.", "The remaining notes are on the crystal's structure and ground state.", "Another structure of this formula, one from the Materials Project in space group R-3m, lies 26 meV per atom below the crystal.", "The magnetic order is undecided, since the lowest states are too close to rank with confidence."]}, "run_times": {"this_property": ["r²SCAN single point with band energies, 20 runs (12 atoms, 768 k-points, spin-polarised): from 67 s to 2.5 min (both of those: bands at 309 k-points) on 16 vCPUs (AMD EPYC), summing to 29 min.", "BoltzTraP2, band interpolation and Boltzmann transport, 4 runs (12 atoms, 30 bands): from 12 s (428 irreducible k-points) to 76 s (3,092 irreducible k-points) on 4 vCPUs, summing to 2.1 min.", "Together these used 7.9 vCPU-hours."]}}